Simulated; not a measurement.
{"material": "CoGa on GaN(000-1)", "family": "contacts to nitride semiconductors", "design": {"semiconductor": "GaN", "face": "(000-1)", "contact": "CoGa"}, "name": "CoGa on GaN(000-1)", "semiconductor": "GaN", "semiconductor_face": "(000-1)", "contact": "CoGa", "contact_structure": "CsCl type", "contact_space_group": "Pm-3m", "spin": "parallel moments", "terminating_element": null, "segregated_element": null, "method": "Periodic cells of alternating semiconductor and contact, each with two interfaces and its own orientation of the contact, which takes the strain. The learned potential PET-MAD chose each cell's endings and arrangement. Our DFT code then relaxed all but the semiconductor's middle in r²SCAN (PAW, 480 eV). A barrier joins r²SCAN's Fermi level to the bulk's HSE06 band edges through the electrostatic potential in that middle, with spin–orbit coupling in the valence edge. It is the named face's, and the interface energy is the mean of that face's and the opposite one's. The interface energy is against the bulk semiconductor and the strained contact, whose strain energy is the learned potential's, at the chemical potentials given, which are in the middle of any range that is left free, and against the pure element for any added atoms. That with no reservoir has each cell at the potentials that favour it least, of those that the two crystals allow. A relaxation has settled once its forces are under 0.12 eV/Å and the next step promises under 0.03 eV, or once they are under 0.35 eV/Å and two steps have gained under 0.03 eV.", "check_against_measurements": {"summary": "This method failed its comparison with measurements on such contacts. Against published electron barriers of 13 contacts on GaN and AlN, it was 1.16 eV off (root mean square), though studies of n-type and p-type layers differ by more than that among themselves. Within one study, the difference between two contacts was 1.00 eV off, which is worse than the 0.42 eV of predicting none. AlGaN₂, BN, most compounds and interface energies are unchecked. That comparison came before the search was made to favour stoichiometric faces, and a rerun of most of its cases was still worse than predicting none. The calculated gaps of GaN and AlN are 3.15 and 5.61 eV, against a measured 3.43 (Liu et al., MRS Proceedings) and 6.02 (Physical Review B 82, 075208, 2010). So these values are this method's, and aren't known to be a real contact's.", "properties": {}}, "notes": ["on this polar face the barrier is rough, as the potential's slope in the semiconductor's middle is followed in a straight line to the face", "every interface is clean and at 0 K; the search lets the outer 3 to 4 Å of each crystal mix, which for a reactive metal can take up most or all of the contact, as that may be only 11 Å thick", "the search is short and can miss the lowest arrangement, and the barriers have no image lowering or band bending", "the k-mesh is shifted to leave out the zone's centre, so states at a band's very edge aren't sampled; a negative barrier means that the Fermi level lies in the band, and its size is rough", "VASP supplied the band edges' small steps from the k-mesh to the true extrema, and the spin–orbit shift", "in choosing the cells, any more or less N than a stoichiometric face has was priced at whichever end of the semiconductor's range of chemical potentials favours it least", "the learned potential has no spin; in r²SCAN the moments were set parallel and no other order was tried, though the real crystal may be antiferromagnetic or nonmagnetic", "the search could add or remove outer atoms, so the element that meets the contact needn't be the one that usually ends this face"], "electron_barrier_eV": 0.86, "hole_barrier_eV": 2.29, "hse06_band_gap_eV": 3.15, "interface_energy_J_per_m2": 0.97, "interface_energy_with_no_reservoir_J_per_m2": 1.1, "values_are": "means over the cells", "cells_without_a_result": 1, "barrier_standard_error_eV": 0.2, "barrier_standard_error_is": "from these cells' scatter", "chemical_potentials_against_the_elements_eV": {"Ga": -0.18, "N": -1.12, "Co": -0.18}, "cells": [{"contact_face": "(100)", "contact_strains_percent": [1.5, -5.2], "area_angstrom2": 70.4, "formula": "Co37Ga116N72", "electron_barrier_eV": 0.66, "hole_barrier_eV": 2.49, "interface_energy_J_per_m2": 0.93, "rough_electron_barrier_at_the_opposite_face_eV": 1.23, "k_mesh": [4, 2, 1], "largest_force_eV_per_angstrom": 0.101, "relaxation_settled": true, "thickest_mixed_layer_angstrom": 0.0, "contact_atoms": 81, "contact_atoms_over_3.6_angstrom_from_the_semiconductors": 63, "structure_from_the_learned_potential": {"lattice_angstrom": [[-3.188, 5.523, 0.0], [-7.971, -8.284, 0.0], [2.472, 1.921, 37.781]], "species": ["Ga", "Ga", "Ga", "Ga", "Ga", "Ga", "Ga", "Ga", "Ga", "Co", "Co", "Co", "Co", "Co", "Co", "Co", "Co", "Co", "Ga", "Ga", "Ga", "Ga", "Ga", "Ga", "Ga", "Ga", "Ga", "Co", "Ga", "Ga", "Ga", "Ga", "Ga", "Ga", "Ga", "Ga", "N", "N", "N", "N", "N", "N", "N", "N", "Ga", "Ga", "Ga", "Ga", "Ga", "Ga", "Ga", "Ga", "N", "N", "N", "N", "N", "N", "N", "N", "Ga", "Ga", "Ga", "Ga", "Ga", "Ga", "Ga", "Ga", "N", "N", "N", "N", "N", "N", "N", "N", "Ga", "Ga", "Ga", "Ga", "Ga", "Ga", "Ga", "Ga", "N", "N", "N", "N", "N", "N", "N", "N", "Ga", "Ga", "Ga", "Ga", "Ga", "Ga", "Ga", "Ga", "N", "N", "N", "N", "N", "N", "N", "N", "Ga", "Ga", "Ga", "Ga", "Ga", "Ga", "Ga", "Ga", "N", "N", "N", "N", "N", "N", "N", "N", "Ga", "Ga", "Ga", "Ga", "Ga", "Ga", "Ga", "Ga", "N", "N", "N", "N", "N", "N", "N", "N", "Ga", "Ga", "Ga", "Ga", "Ga", "Ga", "Ga", "Ga", "N", "N", "N", "N", "N", "N", "N", "N", "Ga", "Ga", "Ga", "Ga", "Ga", "Ga", "Ga", "Ga", "N", "N", "N", "N", "N", "N", "N", "N", "Ga", "Ga", "Ga", "Ga", "Ga", "Ga", "Ga", "Ga", "Co", "Co", "Co", "Co", "Co", "Co", "Co", "Co", "Co", "Ga", "Ga", "Ga", "Ga", "Ga", "Ga", "Ga", "Ga", "Ga", "Co", "Co", "Co", "Co", "Co", "Co", "Co", "Co", "Co", "Ga", "Ga", "Ga", "Ga", "Ga", "Ga", "Ga", "Ga", "Ga", "Co", "Co", "Co", "Co", "Co", "Co", "Co", "Co", "Co"], "cartesian_positions_angstrom": [[-5.021, 2.857, -16.307], [-6.456, 0.405, -16.3], [-7.871, -2.064, -16.302], [-0.402, -0.209, -16.299], [-5.568, -3.595, -16.297], [-4.144, -1.123, -16.29], [-6.97, -6.05, -16.291], [-9.253, -4.509, -16.286], [-2.709, 1.32, -16.276], [-6.04, -1.615, -14.885], [-3.146, 3.342, -14.885], [-3.711, -3.089, -14.88], [-4.606, 0.874, -14.841], [-8.311, -0.062, -14.848], [-9.706, -2.521, -14.829], [-2.235, -0.695, -14.839], [-7.409, -4.066, -14.818], [-8.8, -6.527, -14.823], [-6.559, 0.353, -13.372], [-2.682, 1.332, -13.369], [-4.162, -1.128, -13.366], [-5.018, 2.91, -13.353], [-5.542, -3.478, -13.252], [-9.306, -4.589, -13.242], [-7.901, -2.134, -13.237], [-0.359, -0.189, -13.239], [-6.924, -5.972, -13.233], [-4.647, 0.872, -12.185], [-4.836, -2.807, -10.767], [-0.009, 0.004, -10.736], [-6.43, -5.552, -10.732], [-9.561, -5.452, -10.742], [-7.982, -2.726, -10.728], [-6.416, -0.03, -10.684], [-4.769, 2.797, -10.688], [-3.123, -0.024, -10.628], [-4.784, 0.913, -10.08], [-3.207, -1.874, -10.077], [-4.81, -4.643, -10.058], [-1.579, 0.967, -10.053], [-6.369, -1.842, -10.037], [-7.964, -4.562, -10.036], [-9.59, -1.86, -10.03], [-3.201, 3.693, -10.033], [-4.794, -4.619, -8.1], [-3.197, -1.862, -8.1], [-7.966, -4.591, -8.091], [-9.57, -1.848, -8.088], [-6.376, -1.85, -8.09], [-1.579, 0.938, -8.092], [-3.185, 3.686, -8.088], [-4.779, 0.913, -8.074], [-3.181, -0.01, -7.487], [-4.784, 2.753, -7.476], [-6.374, -0.003, -7.474], [-4.783, -2.776, -7.469], [-9.564, -5.515, -7.458], [-6.382, -5.529, -7.456], [-7.97, -2.756, -7.451], [-0.006, -0.002, -7.452], [-7.971, -2.76, -5.498], [-6.377, -0.002, -5.505], [-4.782, 2.76, -5.505], [-6.378, -5.524, -5.501], [-4.782, -2.766, -5.506], [-3.185, -0.003, -5.51], [-9.564, -5.52, -5.501], [-0.001, 0.0, -5.498], [-9.567, -1.842, -4.87], [-4.781, -4.605, -4.875], [-3.188, -1.843, -4.88], [-7.971, -4.602, -4.871], [-6.374, -1.842, -4.875], [-4.78, 0.917, -4.882], [-3.192, 3.68, -4.874], [-1.598, 0.92, -4.876], [-9.565, -1.841, -2.917], [-4.783, -4.602, -2.917], [-3.188, -1.841, -2.917], [-7.971, -4.602, -2.917], [-6.377, -1.841, -2.917], [-4.783, 0.92, -2.917], [-3.188, 3.682, -2.917], [-1.594, 0.92, -2.917], [-7.971, -2.761, -2.277], [-6.377, 0.0, -2.277], [-4.783, 2.761, -2.277], [-6.377, -5.522, -2.277], [-4.783, -2.761, -2.277], [-3.188, 0.0, -2.277], [-9.565, -5.522, -2.277], [0.0, 0.0, -2.277], [-7.971, -2.761, -0.32], [-6.377, 0.0, -0.32], [-4.783, 2.761, -0.32], [-6.377, -5.522, -0.32], [-4.783, -2.761, -0.32], [-3.188, 0.0, -0.32], [-9.565, -5.522, -0.32], [0.0, 0.0, -0.32], [-9.565, -1.841, 0.32], [-4.783, -4.602, 0.32], [-3.188, -1.841, 0.32], [-7.971, -4.602, 0.32], [-6.377, -1.841, 0.32], [-4.783, 0.92, 0.32], [-3.188, 3.682, 0.32], [-1.594, 0.92, 0.32], [-9.565, -1.841, 2.277], [-4.783, -4.602, 2.277], [-3.188, -1.841, 2.277], [-7.971, -4.602, 2.277], [-6.377, -1.841, 2.277], [-4.783, 0.92, 2.277], [-3.188, 3.682, 2.277], [-1.594, 0.92, 2.277], [-7.971, -2.761, 2.917], [-6.377, 0.0, 2.917], [-4.783, 2.761, 2.917], [-6.377, -5.522, 2.917], [-4.783, -2.761, 2.917], [-3.188, 0.0, 2.917], [-9.565, -5.522, 2.917], [0.0, 0.0, 2.917], [-7.971, -2.757, 4.864], [-6.376, 0.001, 4.865], [-4.78, 2.763, 4.864], [-6.374, -5.518, 4.863], [-4.783, -2.76, 4.862], [-3.189, 0.002, 4.862], [-9.566, -5.518, 4.863], [0.004, 0.004, 4.862], [-9.564, -1.834, 5.515], [-4.78, -4.599, 5.515], [-3.188, -1.84, 5.504], [-7.971, -4.6, 5.508], [-6.377, -1.841, 5.514], [-4.784, 0.921, 5.516], [-3.189, 3.688, 5.515], [-1.593, 0.922, 5.502], [-1.591, 0.921, 7.439], [-3.188, -1.84, 7.442], [-7.972, -4.599, 7.448], [-6.381, -1.848, 7.458], [-4.777, -4.594, 7.458], [-9.561, -1.823, 7.459], [-3.188, 3.695, 7.46], [-4.787, 0.915, 7.46], [-1.597, 2.757, 8.086], [-3.181, -0.001, 8.09], [-4.785, 2.762, 8.098], [-7.982, -2.766, 8.107], [-4.777, -2.751, 8.109], [-6.373, -5.501, 8.113], [-6.384, -0.013, 8.114], [-7.965, -8.264, 8.115], [-1.596, 2.739, 10.016], [-3.164, -0.01, 10.024], [-4.798, 2.769, 10.031], [-8.006, -2.785, 10.05], [-4.768, -2.735, 10.054], [-6.362, -5.459, 10.059], [-6.412, -0.049, 10.058], [-7.949, -8.213, 10.061], [-3.178, 3.713, 10.622], [-4.789, 0.892, 10.627], [-8.008, -4.633, 10.707], [-6.406, -1.905, 10.713], [-4.746, -4.557, 10.716], [-9.53, -1.767, 10.714], [-1.606, 0.919, 10.719], [-3.17, -1.823, 10.721], [-3.128, 3.788, 12.5], [-4.834, 0.791, 12.507], [-9.292, -1.408, 12.652], [-6.607, -2.277, 12.653], [-8.177, -4.87, 12.669], [-4.541, -4.32, 12.674], [-1.65, 0.841, 12.702], [-3.097, -1.736, 12.703], [-6.362, -4.583, 14.167], [-7.302, -0.616, 14.188], [-8.601, -3.044, 14.195], [-2.042, 2.777, 14.213], [-5.894, 1.856, 14.213], [-7.811, -6.954, 14.231], [-4.907, -2.214, 14.232], [-1.265, -1.142, 14.229], [-3.483, 0.254, 14.232], [-3.967, 2.318, 15.559], [-10.507, -3.479, 15.578], [-5.4, -0.169, 15.58], [-9.112, -1.055, 15.645], [-6.795, -2.596, 15.648], [-4.518, -4.156, 15.668], [-8.202, -5.018, 15.673], [-1.662, 0.803, 15.686], [-3.082, -1.689, 15.686], [-3.54, 0.325, 17.104], [-1.202, -1.21, 17.105], [-2.12, 2.791, 17.112], [-4.948, -2.139, 17.132], [-5.814, 1.844, 17.101], [-6.36, -4.588, 17.146], [-7.242, -0.604, 17.123], [-7.77, -7.034, 17.138], [-8.667, -3.049, 17.127], [-3.966, 2.321, 18.556], [-1.672, 0.788, 18.56], [-10.521, -3.507, 18.566], [-5.383, -0.137, 18.556], [-3.075, -1.668, 18.552], [-6.805, -2.593, 18.57], [-4.491, -4.126, 18.564], [-8.229, -5.044, 18.575], [-9.103, -1.058, 18.573], [-3.528, 0.324, 20.002], [-1.228, -1.207, 20.003], [-2.109, 2.779, 20.041], [-4.939, -2.133, 20.002], [-5.829, 1.859, 20.002], [-6.358, -4.587, 20.016], [-7.24, -0.598, 20.004], [-7.78, -7.036, 20.019], [-8.656, -3.052, 20.015]]}, "structure_relaxed_in_r2scan": {"lattice_angstrom": [[-3.188, 5.523, 0.0], [-7.971, -8.284, 0.0], [2.449, 1.91, 37.875]], "species": ["Ga", "Ga", "Ga", "Ga", "Ga", "Ga", "Ga", "Ga", "Ga", "Co", "Co", "Co", "Co", "Co", "Co", "Co", "Co", "Co", "Ga", "Ga", "Ga", "Ga", "Ga", "Ga", "Ga", "Ga", "Ga", "Co", "Ga", "Ga", "Ga", "Ga", "Ga", "Ga", "Ga", "Ga", "N", "N", "N", "N", "N", "N", "N", "N", "Ga", "Ga", "Ga", "Ga", "Ga", "Ga", "Ga", "Ga", "N", "N", "N", "N", "N", "N", "N", "N", "Ga", "Ga", "Ga", "Ga", "Ga", "Ga", "Ga", "Ga", "N", "N", "N", "N", "N", "N", "N", "N", "Ga", "Ga", "Ga", "Ga", "Ga", "Ga", "Ga", "Ga", "N", "N", "N", "N", "N", "N", "N", "N", "Ga", "Ga", "Ga", "Ga", "Ga", "Ga", "Ga", "Ga", "N", "N", "N", "N", "N", "N", "N", "N", "Ga", "Ga", "Ga", "Ga", "Ga", "Ga", "Ga", "Ga", "N", "N", "N", "N", "N", "N", "N", "N", "Ga", "Ga", "Ga", "Ga", "Ga", "Ga", "Ga", "Ga", "N", "N", "N", "N", "N", "N", "N", "N", "Ga", "Ga", "Ga", "Ga", "Ga", "Ga", "Ga", "Ga", "N", "N", "N", "N", "N", "N", "N", "N", "Ga", "Ga", "Ga", "Ga", "Ga", "Ga", "Ga", "Ga", "N", "N", "N", "N", "N", "N", "N", "N", "Ga", "Ga", "Ga", "Ga", "Ga", "Ga", "Ga", "Ga", "Co", "Co", "Co", "Co", "Co", "Co", "Co", "Co", "Co", "Ga", "Ga", "Ga", "Ga", "Ga", "Ga", "Ga", "Ga", "Ga", "Co", "Co", "Co", "Co", "Co", "Co", "Co", "Co", "Co", "Ga", "Ga", "Ga", "Ga", "Ga", "Ga", "Ga", "Ga", "Ga", "Co", "Co", "Co", "Co", "Co", "Co", "Co", "Co", "Co"], "cartesian_positions_angstrom": [[-4.997, 2.857, -16.335], [-6.425, 0.402, -16.324], [-7.847, -2.065, -16.326], [-0.382, -0.204, -16.326], [-5.536, -3.587, -16.315], [-4.119, -1.114, -16.308], [-6.945, -6.045, -16.306], [-9.231, -4.51, -16.301], [-2.692, 1.325, -16.287], [-6.016, -1.612, -14.912], [-3.137, 3.356, -14.893], [-3.66, -3.094, -14.853], [-4.588, 0.88, -14.832], [-8.28, -0.037, -14.86], [-9.685, -2.503, -14.834], [-2.216, -0.696, -14.81], [-7.382, -4.074, -14.808], [-8.777, -6.545, -14.811], [-6.536, 0.291, -13.352], [-2.668, 1.336, -13.334], [-4.161, -1.13, -13.348], [-4.964, 2.916, -13.332], [-5.504, -3.468, -13.268], [-9.29, -4.614, -13.263], [-7.868, -2.165, -13.254], [-0.313, -0.187, -13.231], [-6.865, -5.968, -13.222], [-4.645, 0.875, -12.163], [-4.859, -2.805, -10.787], [-0.019, -0.001, -10.756], [-6.455, -5.565, -10.76], [-9.575, -5.44, -10.756], [-7.988, -2.707, -10.744], [-6.423, -0.012, -10.698], [-4.781, 2.794, -10.685], [-3.133, -0.017, -10.635], [-4.792, 0.919, -10.069], [-3.223, -1.872, -10.083], [-4.832, -4.638, -10.07], [-1.585, 0.973, -10.058], [-6.379, -1.828, -10.039], [-7.977, -4.551, -10.05], [-9.6, -1.862, -10.032], [-3.213, 3.694, -10.027], [-4.805, -4.617, -8.115], [-3.204, -1.861, -8.109], [-7.972, -4.584, -8.106], [-9.577, -1.848, -8.098], [-6.382, -1.843, -8.098], [-1.581, 0.942, -8.101], [-3.19, 3.688, -8.089], [-4.784, 0.915, -8.082], [-3.185, -0.007, -7.485], [-4.79, 2.754, -7.47], [-6.38, 0.005, -7.471], [-4.79, -2.774, -7.467], [-9.565, -5.51, -7.455], [-6.39, -5.526, -7.458], [-7.974, -2.751, -7.449], [-0.011, 0.001, -7.447], [-7.975, -2.76, -5.504], [-6.382, -0.001, -5.511], [-4.787, 2.759, -5.508], [-6.384, -5.524, -5.509], [-4.787, -2.767, -5.512], [-3.188, -0.004, -5.516], [-9.567, -5.52, -5.506], [-0.005, 0.001, -5.502], [-9.57, -1.841, -4.866], [-4.786, -4.605, -4.87], [-3.192, -1.843, -4.875], [-7.974, -4.601, -4.866], [-6.377, -1.84, -4.871], [-4.784, 0.917, -4.876], [-3.195, 3.68, -4.87], [-1.602, 0.921, -4.87], [-9.565, -1.841, -2.917], [-4.783, -4.602, -2.917], [-3.188, -1.841, -2.917], [-7.971, -4.602, -2.917], [-6.377, -1.841, -2.917], [-4.783, 0.92, -2.917], [-3.188, 3.682, -2.917], [-1.594, 0.92, -2.917], [-7.971, -2.761, -2.277], [-6.377, 0.0, -2.277], [-4.783, 2.761, -2.277], [-6.377, -5.522, -2.277], [-4.783, -2.761, -2.277], [-3.188, 0.0, -2.277], [-9.565, -5.522, -2.277], [0.0, 0.0, -2.277], [-7.971, -2.761, -0.32], [-6.377, 0.0, -0.32], [-4.783, 2.761, -0.32], [-6.377, -5.522, -0.32], [-4.783, -2.761, -0.32], [-3.188, 0.0, -0.32], [-9.565, -5.522, -0.32], [0.0, 0.0, -0.32], [-9.565, -1.841, 0.32], [-4.783, -4.602, 0.32], [-3.188, -1.841, 0.32], [-7.971, -4.602, 0.32], [-6.377, -1.841, 0.32], [-4.783, 0.92, 0.32], [-3.188, 3.682, 0.32], [-1.594, 0.92, 0.32], [-9.565, -1.841, 2.277], [-4.783, -4.602, 2.277], [-3.188, -1.841, 2.277], [-7.971, -4.602, 2.277], [-6.377, -1.841, 2.277], [-4.783, 0.92, 2.277], [-3.188, 3.682, 2.277], [-1.594, 0.92, 2.277], [-7.971, -2.761, 2.917], [-6.377, 0.0, 2.917], [-4.783, 2.761, 2.917], [-6.377, -5.522, 2.917], [-4.783, -2.761, 2.917], [-3.188, 0.0, 2.917], [-9.565, -5.522, 2.917], [0.0, 0.0, 2.917], [-7.973, -2.758, 4.865], [-6.378, 0.001, 4.867], [-4.782, 2.762, 4.867], [-6.376, -5.518, 4.865], [-4.784, -2.76, 4.864], [-3.191, 0.002, 4.864], [-9.568, -5.518, 4.866], [0.001, 0.003, 4.864], [-9.566, -1.834, 5.511], [-4.781, -4.598, 5.511], [-3.189, -1.84, 5.503], [-7.972, -4.6, 5.504], [-6.378, -1.841, 5.51], [-4.785, 0.921, 5.514], [-3.191, 3.688, 5.514], [-1.595, 0.922, 5.5], [-1.59, 0.924, 7.442], [-3.186, -1.837, 7.447], [-7.972, -4.597, 7.45], [-6.381, -1.846, 7.458], [-4.776, -4.59, 7.459], [-9.562, -1.821, 7.46], [-3.189, 3.698, 7.466], [-4.786, 0.919, 7.466], [-1.597, 2.76, 8.081], [-3.18, 0.003, 8.086], [-4.784, 2.765, 8.102], [-7.981, -2.764, 8.1], [-4.776, -2.746, 8.102], [-6.372, -5.497, 8.104], [-6.383, -0.01, 8.107], [-7.965, -8.259, 8.11], [-1.6, 2.743, 10.02], [-3.168, -0.006, 10.028], [-4.8, 2.774, 10.048], [-8.008, -2.781, 10.05], [-4.77, -2.731, 10.054], [-6.365, -5.457, 10.056], [-6.414, -0.044, 10.057], [-7.956, -8.208, 10.064], [-3.178, 3.72, 10.62], [-4.792, 0.895, 10.626], [-8.009, -4.63, 10.698], [-6.406, -1.901, 10.705], [-4.748, -4.553, 10.704], [-9.532, -1.763, 10.703], [-1.611, 0.923, 10.716], [-3.175, -1.816, 10.721], [-3.099, 3.829, 12.514], [-4.851, 0.77, 12.522], [-9.291, -1.405, 12.648], [-6.61, -2.272, 12.653], [-8.173, -4.872, 12.667], [-4.547, -4.318, 12.667], [-1.656, 0.841, 12.706], [-3.098, -1.732, 12.708], [-6.355, -4.601, 14.15], [-7.292, -0.611, 14.176], [-8.607, -3.052, 14.176], [-2.039, 2.751, 14.199], [-5.9, 1.873, 14.203], [-7.805, -6.976, 14.212], [-4.908, -2.222, 14.217], [-1.277, -1.146, 14.22], [-3.477, 0.251, 14.232], [-3.969, 2.314, 15.547], [-10.508, -3.491, 15.564], [-5.397, -0.171, 15.58], [-9.109, -1.066, 15.639], [-6.796, -2.605, 15.639], [-4.517, -4.165, 15.664], [-8.198, -5.03, 15.658], [-1.659, 0.797, 15.685], [-3.084, -1.69, 15.687], [-3.54, 0.319, 17.118], [-1.197, -1.208, 17.11], [-2.121, 2.795, 17.094], [-4.949, -2.153, 17.135], [-5.814, 1.836, 17.105], [-6.359, -4.598, 17.146], [-7.243, -0.615, 17.128], [-7.765, -7.036, 17.134], [-8.669, -3.058, 17.127], [-3.96, 2.317, 18.587], [-1.667, 0.788, 18.59], [-10.519, -3.511, 18.599], [-5.384, -0.15, 18.588], [-3.075, -1.677, 18.585], [-6.806, -2.602, 18.6], [-4.491, -4.138, 18.596], [-8.231, -5.054, 18.604], [-9.105, -1.066, 18.604], [-3.528, 0.313, 20.048], [-1.227, -1.204, 20.068], [-2.108, 2.783, 20.09], [-4.94, -2.153, 20.061], [-5.827, 1.849, 20.061], [-6.359, -4.594, 20.073], [-7.24, -0.605, 20.06], [-7.778, -7.041, 20.08], [-8.652, -3.054, 20.07]]}}, {"contact_face": "(100)", "contact_strains_percent": [-3.2, -6.8], "area_angstrom2": 44.0, "formula": "Co26Ga74N45", "electron_barrier_eV": 1.05, "hole_barrier_eV": 2.1, "interface_energy_J_per_m2": 1.02, "rough_electron_barrier_at_the_opposite_face_eV": 0.86, "k_mesh": [6, 4, 1], "largest_force_eV_per_angstrom": 0.089, "relaxation_settled": true, "thickest_mixed_layer_angstrom": 0.0, "contact_atoms": 55, "contact_atoms_over_3.6_angstrom_from_the_semiconductors": 42, "structure_from_the_learned_potential": {"lattice_angstrom": [[4.783, 2.761, 0.0], [-6.377, 5.523, 0.0], [0.984, 1.182, 38.292]], "species": ["Ga", "Ga", "Ga", "Ga", "Ga", "Ga", "Co", "Co", "Co", "Co", "Co", "Co", "Ga", "Ga", "Ga", "Ga", "Ga", "Ga", "Co", "Co", "Ga", "Ga", "Ga", "Ga", "Ga", "N", "N", "N", "N", "N", "Ga", "Ga", "Ga", "Ga", "Ga", "N", "N", "N", "N", "N", "Ga", "Ga", "Ga", "Ga", "Ga", "N", "N", "N", "N", "N", "Ga", "Ga", "Ga", "Ga", "Ga", "N", "N", "N", "N", "N", "Ga", "Ga", "Ga", "Ga", "Ga", "N", "N", "N", "N", "N", "Ga", "Ga", "Ga", "Ga", "Ga", "N", "N", "N", "N", "N", "Ga", "Ga", "Ga", "Ga", "Ga", "N", "N", "N", "N", "N", "Ga", "Ga", "Ga", "Ga", "Ga", "N", "N", "N", "N", "N", "Ga", "Ga", "Ga", "Ga", "Ga", "N", "N", "N", "N", "N", "Ga", "Ga", "Ga", "Ga", "Ga", "Co", "Co", "Co", "Co", "Co", "Co", "Ga", "Ga", "Ga", "Ga", "Ga", "Ga", "Co", "Co", "Co", "Co", "Co", "Co", "Ga", "Ga", "Ga", "Ga", "Ga", "Ga", "Co", "Co", "Co", "Co", "Co", "Co"], "cartesian_positions_angstrom": [[-2.591, 5.251, -16.507], [0.065, 0.65, -16.508], [2.466, 2.039, -16.506], [-0.188, 6.636, -16.506], [-1.268, 2.949, -16.493], [1.143, 4.342, -16.486], [0.595, 2.498, -15.002], [-0.725, 4.786, -14.999], [-2.039, 7.07, -14.993], [-4.461, 5.741, -14.992], [3.009, 3.861, -14.938], [-3.12, 3.434, -14.936], [2.442, 1.993, -13.461], [-0.24, 6.64, -13.46], [-1.192, 2.992, -13.447], [1.081, 4.304, -13.446], [0.132, 0.631, -13.442], [-2.576, 5.32, -13.44], [-3.148, 3.467, -12.172], [3.025, 3.82, -12.172], [-6.363, 5.519, -10.768], [-3.182, 5.531, -10.766], [-0.032, 5.511, -10.688], [1.572, 2.735, -10.687], [-1.518, 2.801, -10.564], [-1.607, 6.452, -10.088], [-4.779, 6.422, -10.088], [-3.179, 3.694, -10.042], [3.207, 3.679, -10.042], [0.038, 3.701, -10.0], [-1.603, 6.445, -8.112], [-4.782, 6.429, -8.111], [0.014, 3.686, -8.045], [-3.193, 3.681, -8.059], [3.189, 3.672, -8.059], [-1.594, 2.757, -7.468], [-3.188, 5.523, -7.479], [-6.373, 5.517, -7.479], [-0.01, 5.53, -7.467], [1.6, 2.743, -7.468], [-3.187, 5.525, -5.505], [-1.594, 2.759, -5.492], [-0.003, 5.527, -5.496], [0.004, -0.003, -5.505], [1.598, 2.754, -5.496], [-4.782, 6.438, -4.88], [-3.188, 3.683, -4.883], [-1.597, 6.443, -4.88], [3.191, 3.678, -4.883], [0.002, 3.681, -4.884], [-4.783, 6.443, -2.917], [-3.188, 3.682, -2.917], [-1.594, 6.443, -2.917], [3.188, 3.682, -2.917], [0.0, 3.682, -2.917], [-3.188, 5.522, -2.277], [-1.594, 2.761, -2.277], [0.0, 5.522, -2.277], [0.0, 0.0, -2.277], [1.594, 2.761, -2.277], [-3.188, 5.522, -0.32], [-1.594, 2.761, -0.32], [0.0, 5.522, -0.32], [0.0, 0.0, -0.32], [1.594, 2.761, -0.32], [-4.783, 6.443, 0.32], [-3.188, 3.682, 0.32], [-1.594, 6.443, 0.32], [3.188, 3.682, 0.32], [0.0, 3.682, 0.32], [-4.783, 6.443, 2.277], [-3.188, 3.682, 2.277], [-1.594, 6.443, 2.277], [3.188, 3.682, 2.277], [0.0, 3.682, 2.277], [-3.188, 5.522, 2.917], [-1.594, 2.761, 2.917], [0.0, 5.522, 2.917], [0.0, 0.0, 2.917], [1.594, 2.761, 2.917], [-3.188, 5.525, 4.864], [-1.595, 2.766, 4.864], [0.001, 5.528, 4.867], [0.003, 0.002, 4.867], [1.595, 2.762, 4.864], [-4.78, 6.444, 5.517], [-3.188, 3.687, 5.517], [-1.598, 6.443, 5.515], [3.189, 3.684, 5.504], [0.0, 3.685, 5.504], [-0.0, 3.689, 7.444], [3.191, 3.684, 7.444], [-1.606, 6.44, 7.46], [-4.776, 6.445, 7.465], [-3.187, 3.692, 7.465], [-0.003, 5.53, 8.092], [-6.375, 5.522, 8.093], [-1.588, 2.758, 8.096], [1.591, 2.774, 8.096], [-3.195, 5.523, 8.153], [-0.005, 5.543, 10.024], [-6.365, 5.518, 10.026], [-1.564, 2.742, 10.032], [1.586, 2.806, 10.033], [-3.199, 5.525, 10.122], [3.209, 3.653, 10.688], [-0.02, 3.723, 10.688], [-1.588, 6.452, 10.707], [-3.166, 3.635, 10.695], [1.56, 0.974, 10.7], [3.346, 3.369, 12.634], [-0.198, 3.982, 12.636], [-2.982, 3.276, 12.603], [1.332, 1.326, 12.61], [-1.588, 6.452, 12.673], [1.58, 3.677, 14.154], [-0.805, 2.292, 14.154], [-2.059, 4.626, 14.217], [-3.401, 6.949, 14.219], [0.191, 5.926, 14.229], [-5.931, 5.488, 14.23], [-3.994, 5.058, 15.611], [-2.665, 2.753, 15.666], [1.053, 1.838, 15.671], [3.428, 3.236, 15.728], [-0.266, 4.113, 15.727], [-1.607, 6.436, 15.77], [0.273, 5.981, 17.23], [-5.842, 5.528, 17.231], [-0.808, 2.295, 17.239], [-2.149, 4.582, 17.229], [-3.481, 6.89, 17.234], [1.584, 3.676, 17.243], [-0.279, 4.14, 18.749], [-1.603, 6.434, 18.737], [3.447, 3.214, 18.747], [-2.664, 2.754, 18.754], [-3.993, 5.054, 18.746], [1.049, 1.839, 18.754], [0.257, 5.974, 20.264], [-5.854, 5.512, 20.258], [-0.808, 2.297, 20.283], [-2.133, 4.594, 20.278], [-3.461, 6.896, 20.258], [1.584, 3.678, 20.269]]}, "structure_relaxed_in_r2scan": {"lattice_angstrom": [[4.783, 2.761, 0.0], [-6.377, 5.523, 0.0], [1.002, 1.185, 38.453]], "species": ["Ga", "Ga", "Ga", "Ga", "Ga", "Ga", "Co", "Co", "Co", "Co", "Co", "Co", "Ga", "Ga", "Ga", "Ga", "Ga", "Ga", "Co", "Co", "Ga", "Ga", "Ga", "Ga", "Ga", "N", "N", "N", "N", "N", "Ga", "Ga", "Ga", "Ga", "Ga", "N", "N", "N", "N", "N", "Ga", "Ga", "Ga", "Ga", "Ga", "N", "N", "N", "N", "N", "Ga", "Ga", "Ga", "Ga", "Ga", "N", "N", "N", "N", "N", "Ga", "Ga", "Ga", "Ga", "Ga", "N", "N", "N", "N", "N", "Ga", "Ga", "Ga", "Ga", "Ga", "N", "N", "N", "N", "N", "Ga", "Ga", "Ga", "Ga", "Ga", "N", "N", "N", "N", "N", "Ga", "Ga", "Ga", "Ga", "Ga", "N", "N", "N", "N", "N", "Ga", "Ga", "Ga", "Ga", "Ga", "N", "N", "N", "N", "N", "Ga", "Ga", "Ga", "Ga", "Ga", "Co", "Co", "Co", "Co", "Co", "Co", "Ga", "Ga", "Ga", "Ga", "Ga", "Ga", "Co", "Co", "Co", "Co", "Co", "Co", "Ga", "Ga", "Ga", "Ga", "Ga", "Ga", "Co", "Co", "Co", "Co", "Co", "Co"], "cartesian_positions_angstrom": [[-2.616, 5.246, -16.621], [0.043, 0.638, -16.62], [2.444, 2.032, -16.616], [-0.212, 6.63, -16.616], [-1.296, 2.937, -16.626], [1.126, 4.338, -16.612], [0.564, 2.495, -15.099], [-0.75, 4.769, -15.1], [-2.066, 7.054, -15.081], [-4.488, 5.738, -15.082], [2.99, 3.853, -15.079], [-3.139, 3.431, -15.081], [2.41, 2.007, -13.533], [-0.245, 6.614, -13.543], [-1.232, 2.974, -13.543], [1.085, 4.313, -13.538], [0.1, 0.599, -13.511], [-2.621, 5.314, -13.506], [-3.158, 3.459, -12.208], [3.012, 3.824, -12.207], [-6.371, 5.537, -10.807], [-3.171, 5.519, -10.808], [-0.02, 5.529, -10.706], [1.593, 2.735, -10.71], [-1.536, 2.794, -10.59], [-1.605, 6.462, -10.09], [-4.77, 6.42, -10.09], [-3.175, 3.703, -10.001], [3.214, 3.681, -10.001], [0.036, 3.7, -10.014], [-1.602, 6.452, -8.131], [-4.779, 6.43, -8.131], [0.013, 3.688, -8.068], [-3.189, 3.688, -8.067], [3.193, 3.677, -8.067], [-1.59, 2.763, -7.444], [-3.185, 5.531, -7.46], [-6.368, 5.52, -7.46], [-0.009, 5.532, -7.455], [1.599, 2.747, -7.455], [-3.187, 5.528, -5.51], [-1.593, 2.761, -5.495], [-0.004, 5.527, -5.504], [0.006, -0.002, -5.51], [1.596, 2.755, -5.504], [-4.782, 6.441, -4.866], [-3.189, 3.685, -4.869], [-1.595, 6.445, -4.866], [3.191, 3.679, -4.869], [0.004, 3.683, -4.868], [-4.783, 6.443, -2.917], [-3.188, 3.682, -2.917], [-1.594, 6.443, -2.917], [3.188, 3.682, -2.917], [0.0, 3.682, -2.917], [-3.188, 5.522, -2.277], [-1.594, 2.761, -2.277], [0.0, 5.522, -2.277], [0.0, 0.0, -2.277], [1.594, 2.761, -2.277], [-3.188, 5.522, -0.32], [-1.594, 2.761, -0.32], [0.0, 5.522, -0.32], [0.0, 0.0, -0.32], [1.594, 2.761, -0.32], [-4.783, 6.443, 0.32], [-3.188, 3.682, 0.32], [-1.594, 6.443, 0.32], [3.188, 3.682, 0.32], [0.0, 3.682, 0.32], [-4.783, 6.443, 2.277], [-3.188, 3.682, 2.277], [-1.594, 6.443, 2.277], [3.188, 3.682, 2.277], [0.0, 3.682, 2.277], [-3.188, 5.522, 2.917], [-1.594, 2.761, 2.917], [0.0, 5.522, 2.917], [0.0, 0.0, 2.917], [1.594, 2.761, 2.917], [-3.189, 5.524, 4.87], [-1.596, 2.765, 4.871], [0.0, 5.528, 4.875], [0.003, 0.0, 4.874], [1.595, 2.761, 4.871], [-4.779, 6.444, 5.511], [-3.187, 3.687, 5.512], [-1.599, 6.442, 5.509], [3.19, 3.684, 5.497], [0.0, 3.685, 5.497], [0.0, 3.69, 7.449], [3.193, 3.684, 7.449], [-1.607, 6.439, 7.468], [-4.774, 6.444, 7.472], [-3.186, 3.694, 7.472], [-0.002, 5.532, 8.078], [-6.373, 5.522, 8.078], [-1.586, 2.759, 8.082], [1.592, 2.775, 8.081], [-3.194, 5.523, 8.149], [-0.003, 5.543, 10.026], [-6.364, 5.518, 10.026], [-1.563, 2.742, 10.033], [1.588, 2.805, 10.032], [-3.198, 5.523, 10.145], [3.212, 3.651, 10.668], [-0.019, 3.725, 10.669], [-1.584, 6.454, 10.693], [-3.163, 3.631, 10.687], [1.558, 0.977, 10.69], [3.35, 3.366, 12.629], [-0.196, 3.985, 12.632], [-2.964, 3.248, 12.611], [1.315, 1.352, 12.614], [-1.583, 6.45, 12.668], [1.58, 3.668, 14.129], [-0.808, 2.292, 14.127], [-2.069, 4.635, 14.198], [-3.404, 6.937, 14.197], [0.19, 5.932, 14.21], [-5.924, 5.48, 14.208], [-3.995, 5.055, 15.594], [-2.666, 2.755, 15.646], [1.05, 1.831, 15.649], [3.43, 3.232, 15.699], [-0.27, 4.111, 15.701], [-1.608, 6.435, 15.748], [0.27, 5.976, 17.22], [-5.844, 5.522, 17.212], [-0.807, 2.288, 17.224], [-2.154, 4.587, 17.218], [-3.484, 6.894, 17.215], [1.582, 3.671, 17.227], [-0.285, 4.134, 18.749], [-1.608, 6.438, 18.744], [3.447, 3.204, 18.751], [-2.663, 2.752, 18.754], [-4.001, 5.057, 18.748], [1.051, 1.829, 18.756], [0.255, 5.97, 20.296], [-5.855, 5.505, 20.3], [-0.807, 2.285, 20.286], [-2.142, 4.6, 20.283], [-3.468, 6.898, 20.3], [1.58, 3.674, 20.298]]}}], "notes_on_the_results": {"notes": ["the search could add or remove atoms at the chemical potentials given, as if from a reservoir, and the interface energy includes what that gained; had the two crystals been their only source, with pure elements left over, the same cells would give 1.10 J/m², or less if those elements reacted in turn"]}, "run_times": ["structure search with the learned potential PET-MAD, 6 runs (108 to 225 atoms): 585 to 1,233 s each on 16 vCPUs (AMD EPYC).", "r²SCAN relaxation in our DFT code (200 atoms): 10,852 s on 16 vCPUs (AMD EPYC).", "r²SCAN single point in our DFT code, with no result: 8,920 s on 60 vCPUs (Intel Xeon).", "r²SCAN relaxation in our DFT code, 2 runs (145 to 225 atoms): 1,472 to 3,026 s each on 16 vCPUs (AMD EPYC).", "r²SCAN single point in our DFT code, 2 runs (145 to 225 atoms): 400 to 1,001 s each on 60 vCPUs (AMD EPYC, Intel Xeon)."]}